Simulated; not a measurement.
{"formula": "ZrSn2", "space_group": "Fddd", "property": "dilute substitutional solute", "of": {"solute": "Si"}, "method": {"name": "r²SCAN supercell, relaxed in a fixed cell and corrected for its strain", "program": "dft", "known_error": "In pure non-magnetic metals, plain r²SCAN missed 22 measured heats of solution by 0.13 eV on average and up to 0.5, 32 changes of volume by 0.6 Å³ and up to 3.8, with transition metals' the worst, and 18 bindings with a vacancy by 0.07 eV and up to 0.2, and all three heats at saturation were 0.3 to 0.7 eV too high; no compound was checked."}, "notes": ["One atom of Si took the place of one of Sn or Zr in a supercell of 48 atoms that repeats every 11.2 Å, and the atoms were relaxed in the fixed cell. Each of two unlike sites was calculated.", "The values leave out spin–orbit coupling."], "caution": "Some of these results are doubtful; see the notes after them.", "structure": {"origin_choice": 2, "cell": {"a": 5.692, "b": 9.658, "c": 9.952}, "sites": [["Zr", "8a", 0.125, 0.125, 0.125], ["Sn", "16f", 0.125, 0.456, 0.125]], "relaxed_in": "r²SCAN", "starting_structure": "a calculated one from the Materials Project"}, "values": {"replaces": "Sn", "heat_of_solution_from_its_element_eV": 0.19, "chemical_potential_of_the_replaced_atom_for_that_heat_from_its_element_eV": -0.11, "heat_of_solution_at_saturation_eV": 0.96, "change_of_volume_Å3_per_solute_atom": -8.9}, "ground_state": {"method": "r²SCAN", "program": "dft", "energy_above_hull_meV_per_atom": 0, "magnetic_order": "none"}, "notes_on_the_results": {"notes": ["Its heat of solution on Sn is 0.19 eV, counted from Si (space group Fd-3m). That is for the growth of the host that favours the solute most, with a chemical potential, counted from the element at 0 K, of −0.11 eV for Sn, in equilibrium with solid Zr₅Sn₄ from the Materials Project. The heat would be 2.68 eV on Zr, in the growth that favours each. So those differences needn't be site preferences. The Si prefers the site of Sn to that of Zr by 2.71 eV where the host is grown poorest in Sn, and the site of Sn to that of Zr by 2.37 eV where it is poorest in Zr. At saturation the heat on Sn is 0.96 eV, with chemical potentials, counted from the elements at 0 K, of −0.66 eV for Si and 0.00 eV for Sn, in equilibrium with elemental Sn and solid ZrSi from the Materials Project. The higher the heat at saturation, the less dissolves.", "With the Si on Sn, relaxing moves the nearest atoms: 5 Zr by 0.08 Å inwards on average; 5 Sn by 0.06 Å inwards on average. The Si ends 0.04 Å off the site, and as nearest neighbours has 5 Zr at 2.84 to 3.26 Å and 5 Sn at 2.90 to 3.24 Å. By the cell's stress and the host's bulk modulus, each atom of Si would shrink the crystal by 8.9 Å³, or 39% of a mean atom's volume. For the fixed cell's strain, 0.01 eV has been taken off its energy there. This state has no moments, and no run started with one on the solute.", "On Zr the Si would change the volume by +7.0 Å³, ends 0.87 Å off the site, and has 5 Sn at 2.73 to 2.92 Å and 1 Zr at 2.88 Å.", "No site between the atoms was calculated. Each cell was relaxed again after the Si had been pushed 0.3 Å off its place, so that no symmetry could hold it. That lowered the cell's energy by 0.24 eV for the lone Si on Zr, and the results above are for that form. A lower form may still have been missed. Zero-point motion and the entropy of vibrations are left out.", "The remaining notes are on the crystal's structure and ground state.", "Learned potentials relaxed some other structures of this formula and put them higher, and DFT didn't calculate them, so one may still be lower."]}, "run_times": {"this_property": ["Choice of a supercell: 3 s on 16 vCPUs (AMD EPYC).", "r²SCAN single point, 3 runs (6 atoms, 10×10×10 k-mesh): 19 s each on 4 vCPUs, summing to 57 s.", "r²SCAN single point, 6 runs (48 atoms): from 45 s (16 k-points, spin-polarised) to 3.1 min (5×5×5 k-mesh) on 16 vCPUs (AMD EPYC), summing to 9.9 min.", "r²SCAN relaxation in a fixed cell, 7 runs (48 atoms, 16 k-points): from 24 s (4 steps) to 1.8 min (9 steps) on 16 vCPUs (AMD EPYC), summing to 5.5 min.", "Together these used 4.2 vCPU-hours.", "Its runs, timed or not, include those on the perfect crystal, but not any shared ones behind its elements' energies and its competing phases."]}}